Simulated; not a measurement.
{"material": "AlN with Ga on 33.3% of the cation sites, stress-free", "series": ["AlN with 16 X on cation sites, in a cell of 48 formula units, stress-free: the element X changes", "AlN with n Ga on cation sites, in a cell of 48 formula units, stress-free: the number n changes", "Wurtzites with 16 Ga on cation sites, in a cell of 48 formula units, stress-free: the host changes"], "method": "Plane-wave PAW DFT in our DFT code, with static nuclei, in a neutral periodic cell of 48 formula units, Al32Ga16N48. Structures were searched with the learned potential PET-MAD, which also proposed the steps, and relaxed on r²SCAN+rVV10's forces at the k-point (¼, ¼, ¼). Values in r²SCAN, PBEsol and LDA are each relaxed again in that functional, on its own lattice, and HSE06's are single points on the r²SCAN+rVV10 structures. Energies, gaps and charges are taken on four k-points that include Γ, after a search for lower electronic states, which also tries spin in the main method, and in the others if the gap is narrow. A gap is between the last filled and the first empty level there, a defect's included. The smooth cutoff is centred at 570 eV, or 510 eV in HSE06. The cell's size and c/a are free, and it keeps its hexagonal shape. The cations are in one fixed quasi-random arrangement. Coordinations are Hoppe's effective ones, with their weighted bond lengths. The dopants' and vacancies' sites aren't searched again in the reversed state, so it can differ in energy. Uniform reversal is a climbing elastic band on which the columns of atoms along c are held in step. The atoms are otherwise free. A barrier is its top over the starting state. That top wasn't tested for a second unstable direction, so a lower way may lie beside it. The polarisation is half the charge that a reversal moves along c, by Berry phases. Those phases, and the images' and the reversed state's energies, are at (¼, ¼, ¼). The steepest slope is the field along c at which the band's own path would run downhill throughout. Nothing is relaxed in a field, so it only estimates the intrinsic coercive field. Real films switch by nuclei and moving walls, at lower fields. The free path holds no atoms, and its barrier depends on the cell's size. It was searched with PET-MAD, on which its way between the saddles rests. The other methods have only the saddle that is highest in the main one.", "known_errors": ["The checks against measurements give mean differences, for r²SCAN+rVV10 unless another method is named. Our marks were set beforehand. A value's is in brackets, and changes between compositions or stresses have to be within 50% of their size, with 80% going the right way.", "The polarisation, against the remanent one of AlScN, AlBN, AlYN, AlGdN, GaScN and ZnMgO films: 7% off on 15 values (mark 10%); the changes are 37% off; 6 of 6 go the right way. This met our marks.", "The steepest slope of a uniform reversal's energy against its polarisation, in stress-free cells, against alloy films' coercive fields: 4.0 times as large on 9 values (mark 50%). This missed our marks. In clamped AlScN it's 6 times. Films switch by nuclei and moving walls.", "That slope's relative changes, against those of coercive fields: the changes are 39% off; 12 of 14 go the right way. This met our marks.", "Barriers have no measured values. Other dopants weren't checked, nor the effects of vacancies.", "VASP's r²SCAN+rVV10 differs by 1% on 6 barriers (of 228 meV per formula unit on average).", "In undoped crystals, on 24 barriers (of 409 meV per formula unit on average), the differences from the RPA are 3% for r²SCAN+rVV10, 4% for r²SCAN, 8% for PBEsol, 4% for LDA and 2% for HSE06.", "The free path is searched twice, the second time harder, and the lower sound one is kept. ", "Our DFT code warns that the Berry phases' mesh is coarse, but 2×2×4 k-points changed 7 polarisations by 0.2% at most.", "Another quasi-random arrangement of the dopants changed 12 uniform barriers by 4% on average, and 19 meV per formula unit at most."], "starting_state": {"r²SCAN+rVV10": {"a_A": 3.126, "c_A": 5.048, "c_over_a": 1.615, "mean_u": 0.3794, "least_and_most_buckling_of_a_column_A": [0.57, 0.64], "volume_per_cation_site_A3": 21.37, "by_element": {"Al": {"coordination": 4.0, "bond_A": 1.891, "bader_charge_e": 2.5}, "Ga": {"coordination": 4.0, "bond_A": 1.942, "bader_charge_e": 1.66}, "N": {"coordination": 4.0, "bond_A": 1.906, "bader_charge_e": -2.22}}}, "gap_eV": {"r²SCAN+rVV10": 3.93, "HSE06": 4.75}}, "uniform_reversal": {"by the layered hexagonal structure": {"motion": "Each buckled layer flattens, and buckles the other way.", "barrier_meV_per_formula_unit": {"r²SCAN+rVV10": 347.7, "r²SCAN": 357.4, "PBEsol": 316.0, "LDA": 322.1, "HSE06": 346.9}, "polarisation_uC_per_cm2": {"r²SCAN+rVV10": 135.6, "r²SCAN": 135.2, "PBEsol": 134.8, "LDA": 137.2}, "steepest_slope_as_a_field_there_and_back_MV_per_cm": {"r²SCAN+rVV10": [39.8, 39.9], "r²SCAN": [40.5, 40.5], "PBEsol": [36.0, 36.4], "LDA": [37.2, 37.2]}, "reversed_state's_energy_meV_per_formula_unit": {"r²SCAN+rVV10": 0.0, "r²SCAN": 0.0, "PBEsol": 0.0, "LDA": 0.0}, "r²SCAN+rVV10": {"anions'_mean_travel_against_the_cations_A": 1.218, "effective_charge_of_an_anion_over_that_travel_e": -2.97, "images": {"charge_switched_uC_per_cm2": [0.0, 7.8, 18.6, 33.9, 56.6, 89.3, 135.5, 182.0, 214.8, 237.3, 252.6, 263.4, 271.2], "energy_meV_per_formula_unit": [0.0, 22.3, 78.4, 156.4, 245.3, 319.6, 348.3, 319.2, 244.4, 156.2, 78.5, 22.3, 0.0], "largest_force_left_eV_per_A": 0.05}}, "top": {"r²SCAN+rVV10": {"a_A": 3.294, "c_A": 4.316, "c_over_a": 1.31, "mean_u": 0.5, "least_and_most_buckling_of_a_column_A": [0.0, 0.0], "volume_per_cation_site_A3": 20.28, "by_element": {"Al": {"coordination": 4.4, "bond_A": 1.941, "bader_charge_e": 2.52}, "Ga": {"coordination": 4.3, "bond_A": 1.976, "bader_charge_e": 1.73}, "N": {"coordination": 4.3, "bond_A": 1.952, "bader_charge_e": -2.26}}}, "gap_eV": {"r²SCAN+rVV10": 3.14, "HSE06": 3.94}}}}, "lowest_free_path_found": {"search": "PET-MAD relaxed 10 paths, towards 1 reversed state. The one that was kept, by its r²SCAN+rVV10 top, began as the route by the layered hexagonal structure, taken by single columns. It has 22 high summits in PET-MAD, of which r²SCAN+rVV10 refined 1.", "barrier_meV_per_formula_unit": {"r²SCAN+rVV10": 103.2, "r²SCAN": 98.7, "PBEsol": 99.1, "LDA": 103.8, "HSE06": 97.6}, "r²SCAN+rVV10": {"barrier_eV_per_cell": 4.95, "barrier_over_the_lowest_uniform_one": 0.3, "columns_at_the_top": {"under a fifth of the way": 14, "on their way": 1, "over four fifths of the way": 9}}, "top": {"r²SCAN+rVV10": {"a_A": 3.138, "c_A": 5.123, "c_over_a": 1.633, "mean_u": 0.4768, "least_and_most_buckling_of_a_column_A": [-0.66, 0.67], "volume_per_cation_site_A3": 21.84, "by_element": {"Al": {"coordination": 3.9, "bond_A": 1.885, "bader_charge_e": 2.5}, "Ga": {"coordination": 4.0, "bond_A": 1.938, "bader_charge_e": 1.67}, "N": {"coordination": 3.9, "bond_A": 1.902, "bader_charge_e": -2.22}}}, "gap_eV": {"r²SCAN+rVV10": 3.58, "HSE06": 4.37}}}, "changes": {"from": "AlN, stress-free", "the barrier to uniform reversal by the layered hexagonal structure, in meV per formula unit": {"r²SCAN+rVV10": 121.5, "r²SCAN": 122.6, "PBEsol": 121.5, "LDA": 128.0, "HSE06": 123.3, "methods_agree_on_the_sign": "yes"}, "the barrier on the lowest free path found, in meV per formula unit": {"r²SCAN+rVV10": 8.2, "r²SCAN": 7.3, "PBEsol": 6.6, "LDA": 7.8, "HSE06": 5.6, "methods_agree_on_the_sign": "yes"}, "the polarisation that reverses by the layered hexagonal structure, in μC/cm²": {"r²SCAN+rVV10": 0.6, "r²SCAN": 0.5, "PBEsol": 1.0, "LDA": 1.2, "methods_agree_on_the_sign": "yes"}}, "r²SCAN+rVV10_structure_at_the_top_by_the_layered_hexagonal_structure": {"cell_A": [[9.883, 0.0, 0.0], [0.0, 11.412, 0.0], [0.0, 0.0, 8.631]], "fractional_positions": {"Al": "0.9988 0.0020 0.9701; 0.1643 0.2492 0.9699; 0.9990 0.1660 0.2207; 0.9984 0.0019 0.4698; 0.1650 0.2490 0.4700; 0.9989 0.1657 0.7190; 0.1651 0.4154 0.7199; 0.9988 0.6672 0.2252; 0.1651 0.9185 0.2204; 0.9989 0.4989 0.4746; 0.9984 0.6666 0.7153; 0.1645 0.9182 0.7195; 0.3334 0.1669 0.2220; 0.5014 0.4155 0.2197; 0.5013 0.2500 0.4658; 0.3334 0.4989 0.9697; 0.5015 0.7500 0.9673; 0.5012 0.9177 0.2231; 0.5022 0.7500 0.4721; 0.5016 0.9174 0.7165; 0.8342 0.2492 0.9671; 0.6674 0.1661 0.2248; 0.6679 0.0005 0.4698; 0.8337 0.2496 0.4722; 0.6685 0.1655 0.7143; 0.8334 0.4152 0.7172; 0.6676 0.4999 0.9668; 0.8337 0.9180 0.2251; 0.6677 0.5003 0.4723; 0.8327 0.7510 0.4724; 0.6677 0.6673 0.7173; 0.8338 0.9175 0.7148", "Ga": "0.1654 0.4152 0.2203; 0.9989 0.4983 0.9664; 0.1662 0.7506 0.9698; 0.1655 0.7505 0.4703; 0.3340 0.0002 0.9715; 0.5013 0.2502 0.9726; 0.3338 0.0004 0.4683; 0.3327 0.1666 0.7180; 0.5011 0.4162 0.7194; 0.3333 0.6673 0.2186; 0.3334 0.4984 0.4699; 0.3336 0.6676 0.7211; 0.6673 0.0003 0.9698; 0.8335 0.4151 0.2220; 0.8320 0.7508 0.9680; 0.6682 0.6672 0.2219", "N": "0.9990 0.0012 0.2204; 0.1643 0.2469 0.2199; 0.9993 0.1669 0.4702; 0.1644 0.4141 0.4776; 0.9990 0.0009 0.7194; 0.1630 0.2490 0.7200; 0.9990 0.1667 0.9695; 0.1673 0.4141 0.9625; 0.9994 0.5022 0.2282; 0.1626 0.7524 0.2203; 0.9966 0.6647 0.4707; 0.1623 0.9197 0.4697; 0.9994 0.5004 0.7126; 0.1625 0.7524 0.7198; 0.9980 0.6654 0.9698; 0.1624 0.9198 0.9702; 0.3338 0.9990 0.2203; 0.5019 0.2488 0.2271; 0.3325 0.1704 0.4620; 0.5034 0.4162 0.4622; 0.3335 0.9972 0.7195; 0.5032 0.2477 0.7114; 0.3310 0.1695 0.9779; 0.5020 0.4186 0.9769; 0.3346 0.4975 0.2119; 0.5020 0.7533 0.2201; 0.3368 0.6674 0.4701; 0.5034 0.9150 0.4700; 0.3314 0.4976 0.7278; 0.5035 0.7527 0.7193; 0.3369 0.6662 0.9696; 0.5018 0.9143 0.9696; 0.6672 0.0003 0.2279; 0.8336 0.2470 0.2204; 0.6683 0.1669 0.4696; 0.8322 0.4151 0.4776; 0.6674 0.0002 0.7116; 0.8337 0.2483 0.7188; 0.6698 0.1676 0.9695; 0.8305 0.4139 0.9617; 0.6663 0.4995 0.2198; 0.8358 0.7527 0.2283; 0.6667 0.6660 0.4773; 0.8345 0.9178 0.4700; 0.6691 0.5010 0.7193; 0.8339 0.7517 0.7120; 0.6649 0.6651 0.9619; 0.8358 0.9184 0.9699"}}, "run_times": ["one route's r²SCAN+rVV10 relaxations and elastic bands in our DFT code, with starts and steps from PET-MAD (96 atoms): 613 s on 4 vCPUs (AMD EPYC).", "a search for paths with PET-MAD, and its r²SCAN+rVV10 saddles in our DFT code (96 atoms): 3,700 s on 8 vCPUs (AMD EPYC).", "a search for paths with PET-MAD, and its r²SCAN+rVV10 saddles in our DFT code (96 atoms): 4,911 s on 16 vCPUs (AMD EPYC).", "r²SCAN+rVV10 single points in our DFT code, with a search for lower electronic states and Bader charges (96 atoms): 246 s on 16 vCPUs (AMD EPYC).", "the phases, bands and saddle relaxed again in r²SCAN, in our DFT code, with steps from PET-MAD (96 atoms): 332 s on 8 vCPUs (AMD EPYC).", "r²SCAN single points in our DFT code, with a search for lower electronic states (96 atoms): 48 s on 16 vCPUs (AMD EPYC).", "the phases, bands and saddle relaxed again in PBEsol, in our DFT code, with steps from PET-MAD (96 atoms): 349 s on 8 vCPUs (AMD EPYC).", "PBEsol single points in our DFT code, with a search for lower electronic states (96 atoms): 52 s on 16 vCPUs (AMD EPYC).", "the phases, bands and saddle relaxed again in LDA, in our DFT code, with steps from PET-MAD (96 atoms): 360 s on 8 vCPUs (AMD EPYC).", "LDA single points in our DFT code, with a search for lower electronic states (96 atoms): 41 s on 16 vCPUs (AMD EPYC).", "HSE06 single points in our DFT code, with a search for lower electronic states (96 atoms): 32 s on one H200.", "r²SCAN+rVV10 single points in our DFT code, with a search for lower electronic states and Berry phases (96 atoms): 117 s on 8 vCPUs (AMD EPYC).", "r²SCAN single points in our DFT code, with a search for lower electronic states and Berry phases (96 atoms): 82 s on 16 vCPUs (AMD EPYC).", "PBEsol single points in our DFT code, with a search for lower electronic states and Berry phases (96 atoms): 65 s on 16 vCPUs (AMD EPYC).", "LDA single points in our DFT code, with a search for lower electronic states and Berry phases (96 atoms): 59 s on 16 vCPUs (AMD EPYC)."]}